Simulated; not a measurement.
{"formula": "YMn6Ga6", "space_group": "Imm2", "property": "magnetic ground state among collinear orders", "method": {"name": "r²SCAN", "program": "dft", "known_error": "On metals of V to Ni other than oxides and halides in our tests, it told rightly whether a magnet has a net moment or is an antiferromagnet in 82 of 96, made strong magnets' net moments 14% too large on average, and gave moments to 13 of 22 that have no magnetic order. Its competing phases and elements may have used any of our builds. Put on one zero, their energies agreed within 0.13 meV per atom in nine of ten, but about one magnetic run in fifty ended in another state."}, "notes": ["The moments are spins alone, and a site's is that within a sphere whose radius is about 0.4 of its atom's shortest bond.", "A label such as Mn1 counts that element's sites, in the structure's order.", "Plain r²SCAN's moments in the antiferromagnetic metals that we tested were about right where the measured ones are large, but 1 to 2 μB too high where those are about 2 μB or less. Plain r²SCAN also gives moments, small or large, to many metals that have no magnetic order.", "r²SCAN's large moments on Mn made several metals' volumes over 5% too large in our tests."], "caution": "Some of these results are doubtful; see the notes after them.", "values": {"magnetic_order": "antiferromagnetic", "kind_of_order_is_decided_in_this_method": true, "net_moment_μB_per_formula_unit": 0.0, "site_moments_μB": {"Y": [0.07, -0.07], "Mn1": [3.21, -3.21], "Mn2": [3.37, -3.37], "Ga3": [0.06, -0.06], "Ga2": [0.03, -0.03], "Ga1": [0.05, -0.05]}, "list_of_orders": [{"order": "the ground state's order (spins opposed in half of the Mn1–Mn2 pairs at 2.60 Å, all of the Mn2–Mn2 pairs at 2.60 Å, none of the Mn1–Mn1 pairs at 3.98 Å, none of the Mn2–Mn2 pairs at 4.28 Å and none at 4.48 Å)", "energy_meV_per_magnetic_atom": -135}, {"order": "spins opposed in half of the Mn1–Mn2 pairs at 2.60 Å, all of the Mn2–Mn2 pairs at 2.60 Å, all of the Mn1–Mn1 pairs at 3.98 Å, none of the Mn2–Mn2 pairs at 4.28 Å and all at 4.48 Å", "energy_meV_per_magnetic_atom": -80}, {"order": "spins opposed in half of the Mn1–Mn2 pairs at 2.60 Å, none of the Mn2–Mn2 pairs at 2.60 Å, none of the Mn1–Mn1 pairs at 3.98 Å, none of the Mn2–Mn2 pairs at 4.28 Å and all at 4.48 Å", "energy_meV_per_magnetic_atom": -78}, {"order": "spins opposed in all of the Mn1–Mn2 pairs at 2.60 Å, none of the Mn2–Mn2 pairs at 2.60 Å, none of the Mn1–Mn1 pairs at 3.98 Å, none of the Mn2–Mn2 pairs at 4.28 Å and none at 4.48 Å", "energy_meV_per_magnetic_atom": -60}, {"order": "parallel spins", "energy_meV_per_magnetic_atom": 0}]}, "structure": {"cell": {"a": 8.569, "b": 9.067, "c": 5.27}, "sites": [["Y", "2a", 0, 0, 0], ["Mn", "4c", 0.2437, 0, 0.4972], ["Mn", "8e", 0.2451, 0.2544, 0.7646], ["Ga", "4c", 0.3454, 0, 0.9799], ["Ga", "4d", 0, 0.1733, 0.5062], ["Ga", "4d", 0, 0.3471, 0.0395]], "relaxed_in": "r²SCAN", "starting_structure": "a calculated one from the Alexandria database"}, "ground_state": {"method": "r²SCAN", "program": "dft", "energy_above_hull_meV_per_atom": 33}, "notes_on_the_results": {"notes": ["By their coarse meshes of k-points, the list's energies can be several meV off.", "The crystal's relaxation began in space group Immm with 13 atoms in the primitive cell, and didn't keep that symmetry.", "Spins are opposed in all of the Mn1–Mn2 pairs at 2.54 Å and in all of the Mn2–Mn2 pairs at 2.64 Å. The spins form (001) layers 1.2 to 1.4 Å apart, two up and two down.", "This is the lowest state found from 17 collinear starts. The list's distances and energies, per Mn, are from rougher runs with fewer k-points, on the structure relaxed from parallel spins. With the two compared states relaxed and with the full k-points, this state lies 187 meV per Mn below parallel spins. The list leaves out further states, from −77 up."]}}